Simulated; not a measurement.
{"formula": "Yb2Cu3(TeO3)4Cl4", "space_group": "P-1", "property": "band gap", "method": {"name": "HSE06, without phonons or spin–orbit coupling", "program": "dft", "known_error": "In our tests on 44 magnetic insulators of 3d metals, HSE06 missed the measured gap, mostly an edge of absorption, by 0.7 eV on average, and was usually too wide."}, "notes": ["Whether the gap is direct is judged in the zone of the magnetic cell, which is twice as large as the crystal's primitive cell and folds its bands.", "Excitations within a partly filled d shell can absorb light far below this gap.", "Spin–orbit coupling, which is left out, splits a partly filled f shell, and may change this gap markedly.", "The remaining notes are on the crystal's structure and ground state.", "r²SCAN binds trivalent Yb too weakly, by about 0.6 eV for each Yb atom beyond its usual error, and divalent YbCl₂ by 0.4, in our tests against measurement. It also puts Yb's filled 4f levels too high, which narrows the gap of a compound of divalent Yb or closes it.", "r²SCAN+rVV10 can choose the wrong magnetic order, or give one to a crystal that really has none."], "caution": "The crystal's structure or ground state is in some doubt; see the notes after the results.", "structure": {"cell": {"a": 5.436, "b": 8.087, "c": 9.126, "alpha": 82.49, "beta": 91.35, "gamma": 77.77}, "sites": [["Yb", "2i", 0.3064, 0.3294, 0.0082], ["Cu", "1a", 0, 0, 0], ["Cu", "2i", 0.3976, 0.0929, 0.7023], ["Te", "2i", 0.1773, 0.6773, 0.2477], ["Te", "2i", 0.1942, 0.7357, 0.7443], ["Cl", "2i", 0.2413, 0.9597, 0.4177], ["Cl", "2i", 0.271, 0.3535, 0.5625], ["O", "2i", 0.03, 0.1816, 0.1129], ["O", "2i", 0.0665, 0.5223, 0.1355], ["O", "2i", 0.1225, 0.1538, 0.8344], ["O", "2i", 0.3664, 0.7927, 0.115], ["O", "2i", 0.4085, 0.551, 0.8637], ["O", "2i", 0.4407, 0.8581, 0.7892]], "relaxed_in": "r²SCAN+rVV10", "starting_structure": "a calculated one from the Materials Project"}, "values": {"band_gap_eV": 3.39, "gap_type": "indirect, but nearly direct", "least_direct_gap_eV": 3.41, "band_gap_with_spin_orbit_eV": null}, "ground_state": {"method": "r²SCAN+rVV10", "program": "dft", "energy_above_hull_meV_per_atom": 0, "band_gap_eV": 0.4, "band_gap_with_spin_orbit_eV": 0.44, "magnetic_order": "antiferromagnetic"}, "notes_on_the_results": {"notes": ["HSE06 with spin–orbit coupling isn't set up here for magnets. The change that the coupling makes in r²SCAN+rVV10 would leave a gap of 3.43 eV, but what it does to this partly filled shell there needn't hold in HSE06.", "The remaining notes are on the crystal's structure and ground state.", "The ground state's band edges weren't searched for again with spin–orbit coupling, so its gap with that may be too wide."]}, "run_times": {"this_property": ["HSE06 single point with band energies (50 atoms, 8 k-points, bands at 6 k-points, spin-polarised): 43 min on 32 vCPUs (AMD EPYC)."]}}